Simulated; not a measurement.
{"material": "amorphous Si₇₃H₁₆B₁₁ at 2.262 g/cm³", "nominal_atomic_percent": {"B": 11.0, "H": 16.0, "Si": 73.0}, "how_its_cells_were_made": "Learned potentials (NEPs) cooled 6 melts of about 111 atoms (starting temperature 2200 to 2500 K) at 5.4 to 88 K/ps, at the stated density. Of several coolings of each, the amorphous one of lowest energy was annealed by the learned potential PET-MAD. The amorphous ones were 6 from NEP89. VASP, in r²SCAN+rVV10 without spin, then relaxed each glass's atoms at 0 K. Springs hindered gas molecules from forming while it was hot. The density is an input. So fast a quench leaves far more dangling bonds than a real film has, and the composition may really crystallise or unmix.", "cell": "Number 4 of 6. One cell's values scatter about the glass's.", "atoms_in_the_cell": {"B": 12, "H": 18, "Si": 81}, "structure": {"method": "A learned potential's quench, last relaxed in r²SCAN+rVV10 by our DFT code.", "cubic_cell_side_angstrom": 12.116, "positions_angstrom": {"B": [[10.16, 0.36, 0.92], [8.55, 10.12, 4.21], [1.11, 10.66, 1.69], [2.86, 10.71, 6.49], [9.54, 3.63, 0.03], [0.03, 4.34, 6.81], [1.34, 3.42, 6.12], [1.39, 3.96, 7.81], [7.01, 9.46, 4.28], [3.91, 9.76, 3.29], [4.16, 5.69, 6.99], [5.93, 7.6, 0.49]], "H": [[3.96, 10.36, 6.13], [8.94, 2.62, 0.29], [9.28, 9.3, 3.73], [6.28, 6.98, 5.44], [6.19, 9.95, 5.15], [5.09, 10.77, 0.53], [8.12, 6.95, 3.57], [4.85, 6.18, 2.88], [4.59, 10.04, 4.24], [6.23, 10.07, 2.16], [6.65, 8.39, 3.95], [4.52, 9.3, 2.35], [9.65, 8.06, 5.22], [9.04, 0.53, 10.35], [11.06, 3.91, 7.11], [6.34, 7.9, 1.57], [10.73, 3.55, 0.31], [6.99, 0.93, 0.84]], "Si": [[8.65, 6.58, 7.57], [0.32, 9.33, 3.07], [2.6, 6.97, 6.86], [5.85, 0.95, 5.97], [7.14, 6.21, 11.82], [7.31, 10.95, 2.7], [10.28, 8.92, 0.39], [1.25, 1.73, 0.41], [3.99, 10.77, 11.64], [6.16, 0.68, 3.71], [3.6, 3.45, 2.85], [7.51, 3.59, 8.88], [3.24, 11.94, 7.96], [6.24, 8.84, 11.12], [9.78, 11.75, 4.47], [4.22, 1.2, 2.53], [12.0, 7.19, 9.66], [11.81, 9.41, 6.88], [12.07, 0.22, 1.55], [0.69, 1.57, 5.68], [5.72, 5.62, 5.73], [4.68, 2.53, 11.29], [6.35, 5.28, 9.93], [1.99, 9.18, 7.45], [4.34, 1.93, 7.44], [8.58, 5.03, 1.06], [9.73, 1.22, 2.68], [7.5, 8.58, 7.78], [2.95, 6.71, 10.51], [3.19, 3.96, 7.02], [11.81, 6.0, 5.6], [11.82, 10.62, 4.87], [2.41, 7.35, 1.55], [2.26, 9.3, 0.18], [10.39, 4.73, 4.22], [1.97, 4.29, 4.35], [6.58, 12.01, 9.45], [11.18, 1.08, 7.53], [0.1, 10.17, 12.06], [3.65, 4.23, 0.5], [11.04, 2.46, 9.49], [2.41, 8.43, 3.55], [11.03, 7.65, 2.18], [1.79, 6.57, 4.74], [7.76, 10.67, 10.95], [0.44, 6.04, 1.44], [10.31, 0.88, 11.09], [1.79, 11.7, 5.08], [5.79, 2.1, 9.29], [3.12, 0.81, 11.52], [1.78, 0.62, 9.59], [10.42, 7.62, 6.42], [4.57, 6.3, 8.83], [9.01, 9.8, 9.16], [4.66, 10.66, 9.34], [1.64, 3.75, 11.47], [1.18, 2.84, 9.4], [0.12, 4.12, 2.91], [2.75, 11.35, 2.87], [11.89, 1.82, 3.4], [9.45, 3.98, 10.17], [0.8, 5.92, 7.89], [11.99, 11.54, 10.25], [0.79, 5.83, 11.28], [8.8, 6.18, 9.84], [4.21, 6.54, 0.35], [9.31, 1.18, 6.23], [5.31, 4.9, 3.5], [7.65, 10.12, 6.08], [9.27, 6.29, 2.9], [7.61, 4.63, 6.76], [8.95, 10.9, 0.85], [8.88, 3.3, 5.32], [1.73, 8.67, 9.87], [10.89, 10.96, 8.32], [7.5, 0.03, 7.25], [5.47, 8.49, 8.95], [6.83, 3.88, 2.07], [9.98, 8.07, 10.36], [7.83, 2.39, 3.49], [5.91, 1.96, 0.99]]}}, "density": {"method": "It's an input.", "g_per_cm3": 2.26}, "pressure": {"method": "The static pressure at that density, in r²SCAN+rVV10 by our DFT code.", "known_error": "It was within 1.5 GPa of VASP's in 19 films. It depends on the quench, and isn't a prediction of a deposited film's stress.", "gpa": 2.0}, "thermal_conductivity": {"method": "Calculated by the harmonic theory of Allen and Feldman, in r²SCAN+rVV10 without spin, by our plane-wave PAW DFT code. That relaxed the cell's atoms again at its volume, to 0.003 eV/Å, and found its force constants by perturbation theory, at 500 eV and the k-point (¼, ¼, ¼). They were interpolated to 4×4×4 wavevectors, with the long-ranged forces of the Born charges. A mode's diffusivity sums its couplings to the others by the heat flux, and we gave that sum's delta function a Gaussian's standard deviation of 1.2 meV, which is four spacings of the lower half of the modes. The modes have Bose–Einstein statistics, and the structure is frozen at every temperature. Anharmonicity, the long free paths of sound waves, any electrons' heat and a film's interfaces are left out.", "known_error": "It failed its check, and can read far too low. For 17 films of silicon nitride, silicon and carbon at room temperature, it gave a median 0.7 of the measured value, and 0.4 to 1.0 for eight in ten. It told them apart no better than one constant does. Hydrogenated silicon came out at a third of the measured value, and a bulk diamond-like carbon at under a tenth. Three carbon films read 0.8 to 1.5 at room temperature, and 0.4 to 0.9 at 100 K.", "cautions": ["Some of these results are doubtful; see the notes after them."], "at_300_k_w_per_m_k": 0.628, "along_x_y_and_z_at_300_k_w_per_m_k": [0.553, 0.691, 0.641], "by_temperature_w_per_m_k": {"100 K": 0.385, "150 K": 0.499, "200 K": 0.564, "250 K": 0.604, "300 K": 0.628, "400 K": 0.656, "500 K": 0.671, "600 K": 0.679}, "notes_on_the_results": {"cautions": ["In this cell, halving or doubling the Gaussian changes the value at 100 K by 13%."]}}, "dielectric_response": {"method": "Perturbation theory in r²SCAN+rVV10 by our DFT code, on a shifted 2×2×2 mesh, with the ions' part from the harmonic modes at Γ. One soft mode can dominate that part in a cell.", "known_error": "These weren't checked against measurements, and defect levels in a quenched cell's gap can inflate them. In 16 cells the electronic constant was a median 7% above that of a method in VASP, and the static one 11%.", "electronic_dielectric_constant": 17.5, "static_dielectric_constant": 20.1, "mean_born_charges_e": {"B": -1.25, "H": -0.53, "Si": 0.3}}, "run_times": ["r²SCAN+rVV10 relaxation, perturbation theory with a field and Allen–Feldman sums in our DFT code (111 atoms): 1,457 s on 16 vCPUs (AMD EPYC)."]}